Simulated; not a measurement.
{"formula": "Sr7Re4O19", "space_group": "C2/m", "property": "refractive index and optical absorption", "method": {"name": "r²SCAN by independent particles, moved to HSE06's gap, without excitons, local fields, phonons or spin–orbit coupling", "program": "dft", "known_error": "We have no test on magnets, and in our tests on 54 other crystals with direct gaps over 1.2 eV, it missed the refractive index measured below the gap by 3% on average."}, "notes": ["Spin–orbit coupling, which is left out, may change the gap and this spectrum.", "The onsets share the error of HSE06's gap. In our one test on a magnet of a 4d or 5d metal HSE06's gap was about 2 eV wider than the measured one, and in 44 magnetic insulators of 3d metals it missed by 0.7 eV on average.", "The remaining notes are on the crystal's structure and ground state.", "The ground state's band edges weren't searched for again with spin–orbit coupling, so its gap with that may be too wide. The ground state's two gaps alone don't show whether spin–orbit coupling has inverted the bands.", "The magnetic orders were compared without spin–orbit coupling, which is strong on Re, and can change which is lowest.", "r²SCAN can choose the wrong magnetic order, or give one to a crystal that really has none."], "caution": "Some of these results are doubtful; see the notes after them.", "values": {"refractive_index_at_long_wavelengths": 3.35, "electronic_permittivity": 11.2, "refractive_index_at_589_nm": 0.8, "refractive_index_at_589_nm_by_polarisation": {"nearly perpendicular to the ac plane": 0.46, "at 3° from a": 1.35, "nearly perpendicular to the ab plane": 0.68}, "birefringence_at_long_wavelengths": 1.02, "birefringence_at_589_nm": 0.895, "abbe_number": null, "onset_of_direct_absorption_at_1_per_μm_eV": 1.18, "onset_above_band_gap_eV": 0.06, "onset_of_direct_absorption_at_10_per_μm_eV": 1.2, "direct_absorption_at_589_nm_per_μm": 40, "efficiency_of_an_ideal_solar_cell_0.5_μm_thick_by_direct_absorption_percent": 29.0}, "structure": {"cell": {"a": 13.668, "b": 5.581, "c": 10.385, "beta": 98.59}, "sites": [["Sr", "2a", 0, 0, 0], ["Sr", "4i", 0.0841, 0, 0.6655], ["Sr", "4i", 0.2904, 0, 0.9107], ["Sr", "4i", 0.3601, 0, 0.5437], ["Re", "4i", 0.17, 0, 0.2814], ["Re", "4i", 0.4657, 0, 0.1763], ["O", "2b", 0, 0.5, 0], ["O", "4i", 0.1017, 0, 0.4291], ["O", "4i", 0.1952, 0, 0.1151], ["O", "4i", 0.4543, 0, 0.3538], ["O", "8j", 0.0704, 0.2558, 0.2156], ["O", "8j", 0.1248, 0.255, 0.8741], ["O", "8j", 0.2436, 0.2603, 0.6532]], "relaxed_in": "r²SCAN", "starting_structure": "a measured one from the Crystallography Open Database"}, "ground_state": {"method": "r²SCAN", "program": "dft", "energy_above_hull_meV_per_atom": 0, "magnetic_order": "antiferromagnetic"}, "notes_on_the_results": {"notes": ["Every transition is moved up by 0.87 eV, which makes the least direct gap 1.18 eV, as in HSE06. The band gap in HSE06 is 1.12 eV, and without phonons nothing is absorbed between the two.", "The transition across r²SCAN's least direct gap is weak: its Kane energy 2|p|²/m is 0.04 eV, as a mean over polarisations. No transition at that point up to 3.0 eV higher has a mean Kane energy of 1 eV. But absorption is strong just above that gap, so the transition across the least direct gap doesn't describe the edge.", "The polarisations' onsets lie close together: their spread, from where one reaches 1 per μm to where all do, is 0.06 eV.", "Up to 8 eV, the mean ε₂, smoothed by 0.1 eV, has peaks of 29 at 1.4 eV and 7.2 at 5.3 eV.", "Light of 589 nm lies above the direct gap, so the index there is the real part of a complex one, which we haven't tested and which can change fast with the wavelength. The mean index doesn't rise from 656 nm to 486, where it is 1.22 and 1.15, so it has no Abbe number.", "Sunlight (AM1.5G) offers 43.7 mA/cm² above the band gap of 1.12 eV, of which a film 500 nm thick on a mirror, with no reflection at its front, absorbs 38.2 by direct transitions. With only the radiative loss of a perfect absorber with that gap, a film's efficiency would be 29.0%. That is as uncertain as the absorption near the edge.", "The shift exceeds the gap that it corrects, so the strength of the absorption near the edge is uncertain. Where that absorption is strong, the index is uncertain too, even at long wavelengths. In a magnet one shift for all transitions is crude, and those within an ion's own shell, which colour many such crystals, are missing. Its magnetic order, with its orbitals, has less symmetry than the given structure, and so adds to any difference between polarisations. Domains, or warmth, would average that part out. If p, d or f levels of Re form a band edge, spin–orbit coupling mixes them, which can brighten a weak or forbidden transition, though not one that parity forbids.", "HSE06 can hold up moments and open a false gap in a compound of a 4d or 5d metal that is really a metal, as many ruthenates and molybdates are.", "The remaining notes are on the crystal's structure and ground state.", "In its magnetic order, a distortion strains the crystal by up to 0.2% and shifts atoms by up to 0.01 Å, which is averaged out in the structure that is given.", "Without a U, the gap in r²SCAN of a compound with moments on an open d shell can be several times too narrow."]}, "run_times": {"this_property": ["HSE06 single point with band energies (60 atoms, 8 k-points, bands at 8 k-points, spin-polarised): 3.7 min on 32 vCPUs (AMD EPYC).", "PBEsol+U single point, 5 runs (60 atoms, 4 k-points, spin-polarised): 25 to 58 s each on 4 vCPUs (AMD EPYC), summing to 2.9 min.", "PBEsol+U search for the lowest filling of the orbitals (60 atoms, 4 k-points, spin-polarised, light settings): 6.4 min on 16 vCPUs (AMD EPYC).", "HSE06 single point with band energies (60 atoms, 8 k-points, bands at 8 k-points, spin-polarised): 58 min on 32 vCPUs (AMD EPYC).", "r²SCAN single point with independent-particle optics (60 atoms, 120 k-points, 281 empty bands, k·p interpolation between the k-points, spin-polarised): 3.8 h on 32 vCPUs (AMD EPYC).", "r²SCAN single point with independent-particle optics (60 atoms, 120 k-points, 1 k-point for the optics, 178 empty bands, spin-polarised): 26 min on 16 vCPUs (AMD EPYC).", "Together these used 165 vCPU-hours."]}}